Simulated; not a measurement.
{"material": "Cu(001) on B-ended ZrB₂(0001) (aluminium diboride structure)", "family": "metal films on borides", "design": {"metal": "Cu(001)", "substrate": "ZrB2(0001):B"}, "interface": "Cu(001) on B-ended ZrB₂(0001) (aluminium diboride structure)", "metal_structure": "fcc", "model": "A clean film on a clean face, at 0 K. It is strained to a common cell with at least six of its atoms to a layer, and never to a smaller one or a multiple of that, even where the two lattices match, so it usually meets the face at many different sites. The work of adhesion is the work to part them, or twice the metal's surface energy if that is less. The contact angle follows from it by the Young–Dupré equation.", "method": "r²SCAN+rVV10 with PAW at 450 eV, in the DFT code. The learned potential PET-MAD searched for the face's reconstruction and the film's placing, and DFT relaxed the lowest that it found, with the ceramic's lower half held and the film's outer layers rigid. There is no dipole correction. Each material's crystal and surface energy, and an insulator's band edges, were calculated once beforehand, and aren't among this design's timed runs.", "check_against_measurements": {"summary": "The work of adhesion was compared with published wetting, mostly read at second hand (Samsonov 1973, Passerone 2006 and 2007, and others). Nearly all is of liquid drops, whose works were divided by 0.78, the median ratio of the liquids' measured tensions to the calculated surface energies. On 18 pairs, changes were 1.21 J/m² off, against 1.36 for predicting none. All 18 were calculated to wet fully, though 13 were measured at over 90°, perhaps on oxidised faces. Each value is then twice the metal's surface energy, whatever the substrate. With one disputed pair, Cu on TiB₂, the method is no better than predicting no change. The height is unchecked. Those pairs are all on TiB₂, ZrB₂ and HfB₂, so the other borides are unchecked, as are films of Sb, Bi and compounds.", "properties": {"work of adhesion": {"bar": "missed, with an error in a change of 1.21 J/m² where at most 0.45 was allowed, and 55% of signs right where 80% were needed", "least_change_taken_as_resolved": "1.3 J/m²"}}}, "known_limit": "The work to part is the strained film's, while the metal's surface energy is the unstrained one. The contact angle, the cap on the work of adhesion and any interface energy therefore mix the two, and may be biased where the strain changes the film's area by over 5%, as it does in this cell. The size of that bias wasn't calculated.", "work_of_adhesion_J_per_m2": 4.04, "work_to_part_J_per_m2": 4.22, "work_to_part_before_sides_relax_J_per_m2": 4.43, "work_to_part_by_PET_MAD_J_per_m2": 3.42, "contact_angle_degrees": 0, "metal_surface_energy_J_per_m2": 2.02, "ceramic_surface_energy_mean_of_both_faces_J_per_m2": 4.35, "first_layer_above_highest_ceramic_atom_angstrom": 1.78, "first_layer_to_nearest_ceramic_atom": {"Cu–B": {"least_angstrom": 2.05, "mean_angstrom": 2.11}, "Cu–Zr": {"least_angstrom": 3.14, "mean_angstrom": 3.77}}, "area_angstrom2": 86.7, "film_principal_strains": [-0.0267, -0.0634], "angle_as_laid_between_film_shortest_in_plane_bond_and_face_shortest_repeat_degrees": 4.3, "k_mesh": [5, 2, 1], "structure_relaxed_by_PET_MAD": {"cell_angstrom": [[4.746, 2.74, 0.0], [-7.91, 13.7, 0.0], [0.0, 0.0, 27.246]], "elements": ["B", "B", "B", "B", "B", "B", "B", "B", "B", "B", "B", "B", "B", "B", "B", "B", "B", "B", "B", "B", "Zr", "Zr", "Zr", "Zr", "Zr", "Zr", "Zr", "Zr", "Zr", "Zr", "B", "B", "B", "B", "B", "B", "B", "B", "B", "B", "B", "B", "B", "B", "B", "B", "B", "B", "B", "B", "Zr", "Zr", "Zr", "Zr", "Zr", "Zr", "Zr", "Zr", "Zr", "Zr", "B", "B", "B", "B", "B", "B", "B", "B", "B", "B", "B", "B", "B", "B", "B", "B", "B", "B", "B", "B", "Zr", "Zr", "Zr", "Zr", "Zr", "Zr", "Zr", "Zr", "Zr", "Zr", "Cu", "Cu", "Cu", "Cu", "Cu", "Cu", "Cu", "Cu", "Cu", "Cu", "Cu", "Cu", "Cu", "Cu", "Cu", "Cu", "Cu", "Cu", "Cu", "Cu", "Cu", "Cu", "Cu", "Cu", "Cu", "Cu", "Cu", "Cu", "Cu", "Cu", "Cu", "Cu", "Cu", "Cu", "Cu", "Cu", "Cu", "Cu", "Cu", "Cu", "Cu", "Cu", "Cu", "Cu", "Cu", "Cu", "Cu", "Cu", "Cu", "Cu", "Cu", "Cu", "Cu", "Cu", "Cu", "Cu", "Cu", "Cu", "Cu", "Cu"], "positions_angstrom": [[-1.593, 11.874, 14.197], [-4.753, 11.886, 14.219], [0.047, 9.156, 14.235], [-3.132, 9.124, 14.272], [1.602, 6.391, 14.263], [-1.568, 6.404, 14.204], [3.115, 3.663, 14.253], [0.0, 3.62, 14.297], [-3.149, 14.602, 14.336], [-6.354, 14.616, 14.29], [-4.762, 10.054, 14.326], [-3.162, 12.772, 14.209], [-3.107, 7.297, 14.25], [-1.55, 10.048, 14.283], [-1.592, 4.57, 14.277], [0.012, 7.34, 14.31], [-0.038, 1.81, 14.242], [1.581, 4.554, 14.211], [-6.319, 12.789, 14.193], [-4.773, 15.535, 14.263], [-6.327, 10.962, 12.491], [-4.748, 13.705, 12.514], [-4.731, 8.225, 12.526], [-3.16, 10.957, 12.515], [-3.153, 5.483, 12.505], [-1.564, 8.229, 12.501], [-1.584, 2.741, 12.505], [0.004, 5.482, 12.528], [-7.92, 13.699, 12.528], [1.57, 2.735, 12.499], [-1.578, 11.872, 10.734], [-4.744, 11.877, 10.737], [0.006, 9.138, 10.735], [-3.158, 9.134, 10.734], [1.583, 6.393, 10.735], [-1.576, 6.395, 10.734], [3.163, 3.653, 10.738], [-0.0, 3.656, 10.737], [-3.165, 14.616, 10.739], [1.579, 0.911, 10.739], [-4.742, 10.045, 10.738], [-3.164, 12.784, 10.736], [-3.159, 7.309, 10.738], [-1.576, 10.05, 10.74], [-1.578, 4.568, 10.736], [0.005, 7.306, 10.738], [-0.002, 1.824, 10.735], [1.581, 4.567, 10.735], [-6.329, 12.789, 10.734], [3.162, 1.827, 10.734], [-6.328, 10.96, 8.962], [-4.746, 13.7, 8.962], [-4.746, 8.22, 8.962], [-3.164, 10.96, 8.962], [-3.164, 5.48, 8.962], [-1.582, 8.22, 8.962], [-1.582, 2.74, 8.962], [0.0, 5.48, 8.962], [0.0, 0.0, 8.962], [1.582, 2.74, 8.962], [-1.582, 11.874, 7.189], [-4.746, 11.874, 7.189], [0.0, 9.134, 7.189], [-3.164, 9.134, 7.189], [1.582, 6.394, 7.189], [-1.582, 6.394, 7.189], [3.164, 3.654, 7.189], [0.0, 3.654, 7.189], [-3.164, 14.614, 7.189], [1.582, 0.914, 7.189], [-4.747, 10.047, 7.189], [-3.165, 12.787, 7.189], [-3.165, 7.307, 7.189], [-1.583, 10.047, 7.189], [-1.583, 4.566, 7.189], [-0.001, 7.307, 7.189], [-0.001, 1.826, 7.189], [1.581, 4.566, 7.189], [-6.329, 12.787, 7.189], [3.163, 1.826, 7.189], [-1.582, 13.7, 5.5], [-4.746, 13.7, 5.5], [-0.0, 10.96, 5.5], [-3.164, 10.96, 5.5], [1.582, 8.22, 5.5], [-1.582, 8.22, 5.5], [3.164, 5.48, 5.5], [-0.0, 5.48, 5.5], [4.746, 2.74, 5.5], [1.582, 2.74, 5.5], [-1.857, 15.286, 16.213], [-3.217, 13.298, 16.212], [0.16, 14.031, 16.207], [-3.858, 16.583, 16.004], [-0.481, 17.304, 16.143], [-4.453, 19.907, 16.127], [-5.851, 17.888, 16.221], [-2.469, 18.588, 16.161], [-6.504, 21.126, 16.133], [-3.122, 21.898, 15.65], [-7.109, 24.453, 16.053], [-8.493, 22.439, 16.165], [-5.126, 23.155, 16.223], [-9.111, 25.744, 16.212], [-5.738, 26.466, 16.168], [-0.159, 15.683, 18.074], [-1.53, 13.667, 18.108], [-2.898, 11.651, 18.078], [-2.167, 16.957, 18.052], [-3.544, 14.963, 18.052], [-2.797, 20.268, 18.031], [-4.157, 18.236, 18.043], [-5.539, 16.229, 18.059], [-4.799, 21.515, 18.046], [-6.165, 19.517, 18.048], [-5.426, 24.804, 18.069], [-6.809, 22.794, 18.051], [-8.168, 20.762, 18.031], [-7.425, 26.073, 18.057], [-8.798, 24.077, 18.057], [-1.845, 15.311, 19.965], [-3.216, 13.302, 19.965], [0.159, 14.033, 19.965], [-3.848, 16.59, 19.965], [-0.474, 17.321, 19.965], [-4.481, 19.878, 19.965], [-5.852, 17.869, 19.965], [-2.477, 18.599, 19.965], [-6.485, 21.157, 19.965], [-3.11, 21.888, 19.965], [-7.118, 24.445, 19.965], [-8.489, 22.436, 19.965], [-5.114, 23.166, 19.965], [-9.122, 25.724, 19.965], [-5.747, 26.454, 19.965], [-0.157, 15.677, 21.746], [-1.528, 13.667, 21.746], [-2.899, 11.658, 21.746], [-2.161, 16.955, 21.746], [-3.532, 14.946, 21.746], [-2.794, 20.244, 21.746], [-4.165, 18.234, 21.746], [-5.536, 16.225, 21.746], [-4.798, 21.522, 21.746], [-6.169, 19.513, 21.746], [-5.43, 24.81, 21.746], [-6.801, 22.801, 21.746], [-8.172, 20.792, 21.746], [-7.434, 26.089, 21.746], [-8.805, 24.08, 21.746]]}, "structure_relaxed_by_DFT": {"cell_angstrom": [[4.746, 2.74, 0.0], [-7.91, 13.7, 0.0], [0.0, 0.0, 27.246]], "elements": ["B", "B", "B", "B", "B", "B", "B", "B", "B", "B", "B", "B", "B", "B", "B", "B", "B", "B", "B", "B", "Zr", "Zr", "Zr", "Zr", "Zr", "Zr", "Zr", "Zr", "Zr", "Zr", "B", "B", "B", "B", "B", "B", "B", "B", "B", "B", "B", "B", "B", "B", "B", "B", "B", "B", "B", "B", "Zr", "Zr", "Zr", "Zr", "Zr", "Zr", "Zr", "Zr", "Zr", "Zr", "B", "B", "B", "B", "B", "B", "B", "B", "B", "B", "B", "B", "B", "B", "B", "B", "B", "B", "B", "B", "Zr", "Zr", "Zr", "Zr", "Zr", "Zr", "Zr", "Zr", "Zr", "Zr", "Cu", "Cu", "Cu", "Cu", "Cu", "Cu", "Cu", "Cu", "Cu", "Cu", "Cu", "Cu", "Cu", "Cu", "Cu", "Cu", "Cu", "Cu", "Cu", "Cu", "Cu", "Cu", "Cu", "Cu", "Cu", "Cu", "Cu", "Cu", "Cu", "Cu", "Cu", "Cu", "Cu", "Cu", "Cu", "Cu", "Cu", "Cu", "Cu", "Cu", "Cu", "Cu", "Cu", "Cu", "Cu", "Cu", "Cu", "Cu", "Cu", "Cu", "Cu", "Cu", "Cu", "Cu", "Cu", "Cu", "Cu", "Cu", "Cu", "Cu"], "positions_angstrom": [[-1.585, 11.871, 14.189], [-4.759, 11.879, 14.204], [0.041, 9.141, 14.208], [-3.131, 9.123, 14.244], [1.592, 6.387, 14.218], [-1.561, 6.393, 14.185], [3.111, 3.666, 14.22], [-0.006, 3.638, 14.25], [-3.16, 14.608, 14.31], [-6.359, 14.627, 14.253], [-4.761, 10.049, 14.3], [-3.168, 12.778, 14.198], [-3.108, 7.292, 14.22], [-1.554, 10.034, 14.25], [-1.589, 4.567, 14.231], [0.013, 7.322, 14.263], [-0.039, 1.82, 14.213], [1.567, 4.562, 14.186], [-6.335, 12.789, 14.185], [-4.781, 15.536, 14.233], [-6.332, 10.959, 12.484], [-4.754, 13.704, 12.512], [-4.731, 8.221, 12.52], [-3.162, 10.954, 12.512], [-3.154, 5.478, 12.495], [-1.565, 8.22, 12.489], [-1.59, 2.74, 12.494], [0.0, 5.479, 12.5], [-7.926, 13.698, 12.519], [1.566, 2.738, 12.489], [-1.581, 11.872, 10.734], [-4.746, 11.875, 10.734], [0.005, 9.136, 10.73], [-3.16, 9.133, 10.734], [1.583, 6.392, 10.724], [-1.579, 6.393, 10.726], [3.161, 3.651, 10.729], [-0.003, 3.653, 10.726], [-3.168, 14.614, 10.736], [1.577, 0.91, 10.733], [-4.745, 10.045, 10.736], [-3.166, 12.784, 10.734], [-3.161, 7.308, 10.73], [-1.578, 10.049, 10.734], [-1.583, 4.567, 10.724], [0.003, 7.307, 10.727], [-0.005, 1.823, 10.729], [1.579, 4.566, 10.725], [-6.331, 12.788, 10.733], [3.159, 1.826, 10.732], [-6.328, 10.96, 8.962], [-4.746, 13.7, 8.962], [-4.746, 8.22, 8.962], [-3.164, 10.96, 8.962], [-3.164, 5.48, 8.962], [-1.582, 8.22, 8.962], [-1.582, 2.74, 8.962], [0.0, 5.48, 8.962], [0.0, 0.0, 8.962], [1.582, 2.74, 8.962], [-1.582, 11.874, 7.189], [-4.746, 11.874, 7.189], [0.0, 9.134, 7.189], [-3.164, 9.134, 7.189], [1.582, 6.394, 7.189], [-1.582, 6.394, 7.189], [3.164, 3.654, 7.189], [0.0, 3.654, 7.189], [-3.164, 14.614, 7.189], [1.582, 0.914, 7.189], [-4.747, 10.047, 7.189], [-3.165, 12.787, 7.189], [-3.165, 7.307, 7.189], [-1.583, 10.047, 7.189], [-1.583, 4.566, 7.189], [-0.001, 7.307, 7.189], [-0.001, 1.826, 7.189], [1.581, 4.566, 7.189], [-6.329, 12.787, 7.189], [3.163, 1.826, 7.189], [-1.582, 13.7, 5.5], [-4.746, 13.7, 5.5], [-0.0, 10.96, 5.5], [-3.164, 10.96, 5.5], [1.582, 8.22, 5.5], [-1.582, 8.22, 5.5], [3.164, 5.48, 5.5], [-0.0, 5.48, 5.5], [4.746, 2.74, 5.5], [1.582, 2.74, 5.5], [-1.852, 15.286, 16.199], [-3.217, 13.297, 16.191], [0.163, 14.036, 16.181], [-3.832, 16.588, 15.946], [-0.472, 17.297, 16.093], [-4.458, 19.89, 16.061], [-5.85, 17.889, 16.184], [-2.455, 18.599, 16.116], [-6.494, 21.142, 16.067], [-3.129, 21.905, 15.641], [-7.142, 24.455, 15.997], [-8.503, 22.43, 16.125], [-5.137, 23.163, 16.192], [-9.119, 25.748, 16.196], [-5.744, 26.469, 16.129], [-0.16, 15.686, 18.035], [-1.529, 13.669, 18.07], [-2.898, 11.652, 18.039], [-2.163, 16.967, 18.008], [-3.543, 14.968, 18.005], [-2.799, 20.268, 17.981], [-4.155, 18.237, 17.993], [-5.532, 16.233, 18.012], [-4.799, 21.514, 17.992], [-6.167, 19.521, 17.997], [-5.435, 24.802, 18.027], [-6.813, 22.794, 18.004], [-8.167, 20.764, 17.979], [-7.427, 26.072, 18.011], [-8.803, 24.07, 18.014], [-1.845, 15.312, 19.906], [-3.216, 13.302, 19.906], [0.159, 14.033, 19.906], [-3.849, 16.59, 19.906], [-0.474, 17.321, 19.906], [-4.482, 19.878, 19.906], [-5.853, 17.869, 19.906], [-2.478, 18.6, 19.906], [-6.486, 21.157, 19.906], [-3.111, 21.888, 19.906], [-7.118, 24.445, 19.906], [-8.489, 22.436, 19.906], [-5.114, 23.166, 19.906], [-9.122, 25.724, 19.906], [-5.747, 26.455, 19.906], [-0.158, 15.677, 21.687], [-1.529, 13.668, 21.687], [-2.9, 11.658, 21.687], [-2.161, 16.956, 21.687], [-3.532, 14.946, 21.687], [-2.794, 20.244, 21.687], [-4.165, 18.234, 21.687], [-5.536, 16.225, 21.687], [-4.798, 21.522, 21.687], [-6.169, 19.513, 21.687], [-5.431, 24.81, 21.687], [-6.802, 22.801, 21.687], [-8.173, 20.792, 21.687], [-7.435, 26.089, 21.687], [-8.806, 24.08, 21.687]]}, "work_of_adhesion_is_capped": "The calculated work to part is larger than the metal's own work of cohesion, so the work of adhesion is the latter. The work to part is the interface's, and a margin of under about 0.1 J/m² doesn't settle which would break first.", "run_times": ["search of a film's placings with PET-MAD (150 atoms): 63 s on 16 vCPUs (Intel Xeon).", "r²SCAN+rVV10 relaxation of a slab, 5 runs (60 to 150 atoms): 38 to 580 s each on 16 vCPUs (AMD EPYC, Intel Xeon)."]}